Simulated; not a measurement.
{"fragment": "BHN(CH3)2", "formula": "BC2H7N", "face": "Mo(111)", "about": "Part of a network of reactions for the thermal atomic layer deposition of Mo on itself. The slab was cut from the crystal at rev-vdW-DF2's lattice (a = 3.149 Å), and is 9.7 Å thick, with its lowest 50% of atoms held. In rev-vdW-DF2 its surface energy is 8% above that of the lowest face that was tried, (110). In rev-vdW-DF2's tests of this slab with Cl, CO and an adatom, a finer k-mesh than the energies' moved an energy of adsorption by up to 0.03 eV (1.5%), a wider cell (where the site was the same) by 0.010 eV (0.6%), and more held layers by 0.06 eV (3.7%), where the percentages are of those energies' mean size.", "method": "Plane-wave PAW DFT. rev-vdW-DF2 made the structures and vibrations, from starts that learned potentials proposed, and r²SCAN+rVV10, optB88-vdW and RPBE are single points on those structures. optB88-vdW is close kin to rev-vdW-DF2, so their agreement shows little, and RPBE has no dispersion, so it binds large fragments too weakly. A star marks what is adsorbed. Each fragment is alone in its cell on a clean face, where a film that grows is crowded and rough. Energies are electronic, with no zero-point energy unless they say so. The slab is Mo84, with its lowest 42 atoms held, in a cell of 1.20 nm² by 27.5 Å, with a dipole correction. Its k-mesh is 2×2 shifted for structures and 3×3 shifted for energies, which are extrapolated from a Gaussian smearing of 0.2 eV. Each energy had a search for lower electronic states. rev-vdW-DF2's also tested for a magnet, and the other methods have spin only where it found one. Free molecules and solids were relaxed in rev-vdW-DF2 too, in cells and meshes of their own, and each method has one cutoff for them and the slab. Atoms count as bonded within 1.22 times the sum of their covalent radii plus 0.1 Å, and hollows of different stacking aren't told apart. Wavenumbers are with the slab held still, so by the reduced mass the stretch of a bond to one of its atoms is too low, by up to about half where that atom is much the lighter.", "search": "The learned potential PET-MAD relaxed 112 starts, which were made by docking it at random sites. It then tried 64 changes to the lowest. Another learned potential relaxed 144 more starts. DFT relaxed 3 of the proposed structures.", "known_errors": ["Against 9 binding energies of H, O and small molecules on Ru, Rh and Ir, derived from measurements, the mean absolute error was 0.33 eV (29% of the mean size) in rev-vdW-DF2, 0.49 (43%) in r²SCAN+rVV10, 0.33 (29%) in optB88-vdW and 0.29 (25%) in RPBE. In rev-vdW-DF2, all of them were too strong. RPBE's error is mostly that of NH₃ and two alkanes, which it binds too weakly or not at all. In rev-vdW-DF2, 7 differences between them of over 0.2 eV (0.61 on average) were 25% off, and 100% had the right sign. So rev-vdW-DF2 missed our pass mark (0.2 eV and 25%, with differences under 50% off and 85% right in sign). Trends between faces are barely tested. No measured case had a halogen, a precursor or a large ligand, or was on Mo or a compound.", "A random 75 early fragments were searched again, about three times as hard and from another seed. In rev-vdW-DF2 that found a state over 0.1 eV lower (3% of a mean formation energy) in 6 of them, by at most 0.8 eV. The larger ones among them had had about 50 to 65 starts on PET-MAD, where later ones have 112."], "formation_energy_eV": {"reaction": "BH3(g) + NH3(g) + 2 CH4(g) → BHN(CH3)2* + 3.5 H2(g)", "rev-vdW-DF2": -1.38, "r²SCAN+rVV10": -1.37, "optB88-vdW": -1.23, "RPBE": 0.12, "range": "1.50 eV, 146% of their mean size (0.15 eV without RPBE)", "signs": "differ, but only by RPBE's"}, "in_rev-vdW-DF2": {"bonded": "B to 4 Mo; H to 1 Mo; N to 1 Mo", "bonds_to_the_slab_Å": {"B1–Mo(s)": [2.33, 2.35, 2.48, 2.49], "H2–Mo(s)": [1.86], "N3–Mo(s)": [2.25]}, "own_bonds_Å": {"B1–H2": 1.33, "B1–N3": 1.54, "N3–C4": 1.47, "N3–C8": 1.48}, "bader_charge_e": -0.73, "bader_charges_e": {"B1": 0.54, "N3": -1.36, "C4": 0.3, "C8": 0.28}, "work_function_eV": {"clean": 4.27, "with_it": 3.77}, "d_band_centre_of_the_bonded_atoms_when_clean_eV": -0.17, "largest_move_of_a_slab_atom_Å": 0.09, "wavenumbers_cm-1": "83 102 118 169 208 223 258 341 402 454 458 515 785 933 1003 1069 1103 1134 1203 1366 1394 1403 1421 1433 1439 1533 1609 2813 2897 2909 2972 2974 3003", "poses_and_their_eV_above_it_on_the_structures_mesh": [["B to 4 Mo; H to 1 Mo; N to 1 Mo", 0.0], ["B to 4 Mo; H to 2 Mo; N to 1 Mo", 0.11]], "structure_Å": "B1 0.00 0.00 0.79; H2 0.10 1.10 1.52; N3 -0.16 -1.09 1.86; C4 1.04 -1.54 2.58; H5 0.83 -2.43 3.18; H6 1.43 -0.73 3.23; H7 1.83 -1.82 1.85; C8 -1.21 -0.78 2.87; H9 -0.89 0.05 3.52; H10 -1.40 -1.67 3.49; H11 -2.14 -0.49 2.36; Mo(s) 0.62 -0.22 -1.47; Mo(s) -1.95 0.26 -0.72; Mo(s) -0.24 2.20 0.05; Mo(s) -1.03 -2.15 0.09"}, "run_times": ["a search for a fragment's poses with the learned potential PET-MAD (95 atoms): 520 s on 16 vCPUs (Intel Xeon).", "relaxations with a learned potential, and not DFT (95 atoms): 29 s on one shared H100.", "rev-vdW-DF2 relaxation of a slab, 4 runs (84 to 95 atoms): 71 to 1,184 s each on 16 vCPUs (AMD EPYC, Intel Xeon).", "rev-vdW-DF2 single point on a slab, with a search for lower electronic states, 3 runs (84 to 95 atoms): 73 to 1,042 s each on 16 vCPUs (AMD EPYC, Intel Xeon).", "r²SCAN+rVV10 single point on a slab, with a search for lower electronic states, 2 runs (84 to 95 atoms): 220 to 309 s each on 16 vCPUs (AMD EPYC).", "optB88-vdW single point on a slab, with a search for lower electronic states, 2 runs (84 to 95 atoms): 70 to 87 s each on 16 vCPUs (AMD EPYC).", "RPBE single point on a slab, with a search for lower electronic states, 2 runs (84 to 95 atoms): 80 to 106 s each on 16 vCPUs (AMD EPYC).", "rev-vdW-DF2 force constants of an adsorbate by finite differences in the DFT code, 2 runs (95 atoms): 1,096 to 1,544 s each on 16 vCPUs (Intel Xeon)."]}